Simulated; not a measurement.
{"formula": "CsK2Fe3(P2O7)2Cl", "space_group": "P-1", "property": "band gap", "method": {"name": "HSE06, without phonons or spin–orbit coupling", "program": "dft", "known_error": "In our tests on 44 magnetic insulators of 3d metals, HSE06 missed the measured gap, mostly an edge of absorption, by 0.7 eV on average, and was usually too wide."}, "notes": ["Whether the gap is direct is judged in the zone of the magnetic cell, which is twice as large as the crystal's primitive cell and folds its bands.", "Excitations within a partly filled d shell can absorb light far below this gap.", "The remaining notes are on the crystal's structure and ground state.", "r²SCAN+U can choose the wrong magnetic order, or give one to a crystal that really has none."], "structure": {"cell": {"a": 5.331, "b": 7.61, "c": 9.647, "alpha": 79.94, "beta": 76.11, "gamma": 89.6}, "sites": [["Cs", "1a", 0, 0, 0], ["K", "2i", 0.1472, 0.5907, 0.6699], ["Fe", "1e", 0.5, 0.5, 0], ["Fe", "2i", 0.1714, 0.1093, 0.588], ["P", "2i", 0.3671, 0.7107, 0.2988], ["P", "2i", 0.4152, 0.0936, 0.2513], ["O", "2i", 0.0844, 0.6986, 0.3836], ["O", "2i", 0.1713, 0.0866, 0.3763], ["O", "2i", 0.3397, 0.9089, 0.6925], ["O", "2i", 0.4067, 0.9054, 0.1931], ["O", "2i", 0.4192, 0.2315, 0.1203], ["O", "2i", 0.425, 0.5752, 0.2], ["O", "2i", 0.4513, 0.2916, 0.6017], ["Cl", "1c", 0, 0.5, 0]], "relaxed_in": "r²SCAN+U (U = 2.5 eV on Fe)", "starting_structure": "a measured one from the Crystallography Open Database"}, "values": {"band_gap_eV": 3.96, "gap_type": "direct", "least_direct_gap_eV": 3.96, "sizes_of_the_largest_moments_within_atomic_spheres_μB": {"Fe": 3.47}}, "ground_state": {"method": "r²SCAN+U", "program": "dft", "energy_above_hull_meV_per_atom": 0, "band_gap_eV": 3.22, "magnetic_order": "antiferromagnetic"}, "run_times": {"this_property": ["HSE06 single point with band energies (50 atoms, 8 k-points, bands at 5 k-points, spin-polarised): 2.1 min on 32 vCPUs (AMD EPYC)."]}}